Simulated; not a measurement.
{"formula": "Sr2Rh12Si7", "space_group": "P-6", "property": "orbital make-up of the electronic states", "method": {"name": "r²SCAN, with Löwdin's projections of the states", "program": "our DFT code", "known_error": "In our tests on 61 crystals, our DFT code and VASP agreed within 0.05 eV on a centre and 1 point on a share nine times in ten, but another choice of orbitals often changes a share by 10 to 60% of itself, and typically moves a centre by 0.1 eV, or by 0.3 for an early metal's d and 0.7 for a metal's p."}, "notes": ["Our DFT code projects the states on free atoms' orbitals, made orthogonal by Löwdin's method, and our own script averages over energy, so counts and shares are approximate.", "A shell's centre is the mean energy of the middle 80% of its filled states, over all its element's atoms, and its marks are the means around their 10% and 90% points. Its count includes its share of the bonds, so a formally empty shell has one too.", "Energies are from the Fermi level, and states are counted down to −12 eV, or −17 for Si 3p. A shell may have gaps between its marks, so its centre is a mean and needn't be a level. Weight in a distant band can pull a mark far out, and the centre too.", "Densities of states are of both spins, and are converged to about 5%, except beside narrow peaks and in dips. Those at the Fermi level are averaged over about 0.1 eV, so beside a steep edge they take in its tail.", "The rest of the states lies in shells that aren't named, such as most elements' outer s, or in no orbital, as between the atoms. Most metals' empty p shells aren't projected on, so their neighbours' counts and shares take in part of that weight.", "The empty d shell of Sr is projected on for the shares, and not for the counts.", "The d shell of Sr is wide enough to take in part of the neighbours' states, so its weight at the Fermi level can be too high."], "structure": {"cell": {"a": 9.698, "c": 3.885}, "sites": [["Sr", "1a", 0, 0, 0], ["Sr", "1d", "1/3", "2/3", 0.5], ["Rh", "3j", 0.1047, 0.3969, 0], ["Rh", "3j", 0.3935, 0.2105, 0], ["Rh", "3k", 0.0513, 0.7705, 0.5], ["Rh", "3k", 0.5442, 0.1096, 0.5], ["Si", "1e", "2/3", "1/3", 0], ["Si", "3j", 0.0632, 0.6236, 0], ["Si", "3k", 0.275, 0.0412, 0.5]], "relaxed_in": "r²SCAN", "starting_structure": "a calculated one from the Alexandria database"}, "values": {"filled_shells": {"Rh 4d": {"electrons_per_atom": 8.4, "centre_eV": -2.84, "lower_mark_eV": -5.3, "upper_mark_eV": -1.0}, "Si 3p": {"electrons_per_atom": 2.7, "centre_eV": -4.04, "lower_mark_eV": -5.8, "upper_mark_eV": -1.2}}, "states_at_the_fermi_level_per_eV_per_atom": 0.48, "mean_states_per_eV_per_atom_in_ranges_from_the_fermi_level": {"−1.5 to 0 eV": 0.81, "−0.3 to 0 eV": 0.46, "0 to 0.3 eV": 0.43, "0 to 1.5 eV": 0.42}, "shares_at_the_fermi_level_percent": {"Rh 4d": 69, "Si 3p": 18, "Sr 4d": 4, "the rest": 9}, "states_at_the_fermi_level_per_eV_per_atom_of_its_element": {"Sr 4d": 0.22, "Rh 4d": 0.57, "Si 3p": 0.25}}, "ground_state": {"method": "r²SCAN", "program": "our DFT code", "energy_above_hull_meV_per_atom": 0, "magnetic_order": "none"}, "notes_on_the_results": {"notes": ["Within 1.5 eV of the Fermi level the density of states, per eV and atom and averaged over about 0.1 eV, is highest (1.35) at the lower end of that range. Within 1.5 eV of the Fermi level it is lowest (0.27) at +0.40 eV."]}, "run_times": {"this_property": ["Our DFT code, r²SCAN single point with density of states, 2 runs (21 atoms, 225 k-points, 1,088-point k-mesh for the density of states): 69 to 84 s each on 16 vCPUs (AMD EPYC).", "Of these, the runs added for the analysis of the shells (methods run: r²SCAN) used 18 vCPU-minutes.", "Of these, the runs added for the analysis of the Fermi level (methods run: r²SCAN) used 22 vCPU-minutes.", "A calculation may also rest on runs that weren't added for it."]}}